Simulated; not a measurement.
{"material": "amorphous SiO₂/largely crystalline HfO₂ with an oxide layer of 75% Ta and 25% Dy", "family": "dipole layers between amorphous silica and largely crystalline hafnia", "design": {"dopant": "Dy", "codopant": "Ta", "share": 75}, "added_cations_1e14_per_cm2": {"Dy": 1.81, "Ta": 5.44}, "method": "Learned potentials made this structure. NEP89 quenched the two films, and PET-MAD relaxed them, and then, with every mass set to 25 u, melted the middle of the stack at 5000 K, held it at 3200 K for 4.5 ps, cooled it to 1400 K in 9 ps and then to 100 K, and relaxed it. r²SCAN in our DFT code at 500 eV (PAW, Γ point, dipole correction) then relaxed it for up to 12 steps, towards 0.12 eV/Å. Atoms tagged 0 stayed where the potentials put them, and those tagged 2 moved as one body. The undoped stacks' and crystalline oxides' values were calculated beforehand in our DFT code, with the same PAW files. A threshold shift is the vacuum step of a blank, which is the same stack with a layer of HfO₂, less this stack's. The learned potential is poor for open 4f shells, so it melted Y in place of Dy, and only the DFT relaxation tells the two apart. There Dy is trivalent, with its 4f electrons held in the core, so their levels are left out of the gap.", "check_against_measurements": "This method missed its check: for six elements, differences between mean shifts were 0.32 V off, where 0.25 was allowed and predicting no change gives 0.44. That supports a large change's direction, and not its size. The other quantities are unchecked. Measured with Dy alone, in other stacks: about −0.25 V from a 1 nm cap, of which an unknown share reached the interface (Van Elshocht et al., Journal of Vacuum Science and Technology B 27, 209, 2009).", "limits": "There is no silicon channel, gate metal or fixed charge, and the layer was put at the interface by hand. The potentials have no explicit long-range electrostatics. PET-MAD's energies favour large dipoles more than r²SCAN's do, so it probably exaggerates differences between layers. The slab's free faces can set its gap. The melt's height is fixed by an assumed volume for each oxide, which the added thickness mostly repeats.", "note": "This is one small glass. Its step scatters from glass to glass by 0.6 to 1.2 V, depending on the layer, so only the mean of many is a prediction. A state's shares are as our DFT code divides it among the atoms, and another division would give other shares.", "caution": "Some of these results are doubtful; see the notes after them.", "zero_of_the_shifts": "The blank only adds HfO₂ to HfO₂, which should shift nothing, yet its vacuum step lies 0.26 ± 0.05 V from that of the stack with no layer, for an unknown cause. So the zero of these shifts is unsure by about that much, and those from the blank were mostly more negative than the measured ones. This layer's mean shift is negative from the blank and positive from the stack with no layer, so the calculation doesn't show which way it moves a threshold.", "threshold_shift_of_all_cells_V": {"mean": -0.129, "standard_error": 0.079, "cells": 127, "mean_from_the_stack_with_no_layer": 0.136}, "r2SCAN": {"vacuum_step_hafnia_less_silica_eV": -0.204, "slab_gap_eV": 3.193, "highest_filled_state_shares": {"Si": 0.0, "O": 0.94, "Hf": 0.06, "Ta": 0.0, "Dy": 0.0}, "lowest_empty_state_shares": {"Si": 0.03, "O": 0.4, "Hf": 0.01, "Ta": 0.48, "Dy": 0.07}, "threshold_shift_V": -0.956, "largest_force_left_eV_per_angstrom": 0.095, "dopants": {"Dy": {"effective_coordination_number": 5.44, "oxygen_bond_angstrom": 2.261, "share_of_its_oxygens_on_Si": 0.23, "share_of_its_oxygens_on_Hf": 0.69}, "Ta": {"effective_coordination_number": 4.87, "oxygen_bond_angstrom": 1.935, "share_of_its_oxygens_on_Si": 0.29, "share_of_its_oxygens_on_Hf": 0.71}}, "Si_O_Si_bridges": 41, "oxygens_on_one_Si": 14, "O_O_bonds": 0}, "structure_from_the_learned_potentials": {"cell_angstrom": [10.5, 10.5, 30.0], "elements": "Si Si O O Si O Si O Si Si O O O O O O Si O O Si O O Si O O O O O Si O O O O Si O O Si Si O O Si O Si Si O O Si Si O O O O O O Si O O O O O O O Si O O Si O Si Si O O Si O O O O O O Hf O Hf O O O Hf O O O O O O O Hf O O Hf O O O Hf O Hf Hf Hf Hf O Hf O Hf Hf O Hf O O O O O Hf O O Hf Hf O O Hf Hf O O O O O O O O O Hf Hf O O O Hf O Hf Hf O Ta Dy Ta O O O O Dy Ta O Ta Ta O O O O O Ta O O O O O O O", "tags": "01010000111000011101111001001111111001100001110001010110001110011110111022211112211121111122122211112122122121122121211221212111121112221121111211111111111111111111111111", "positions_angstrom": [[4.026, 0.804, 6.181], [10.123, 1.001, 17.312], [7.85, 9.579, 5.335], [8.025, 5.669, 9.932], [6.425, 9.243, 6.093], [7.815, 1.216, 8.549], [9.622, 6.257, 6.01], [5.628, 2.714, 8.828], [4.71, 7.965, 10.69], [2.654, 2.433, 10.809], [1.336, 2.856, 11.666], [0.784, 2.546, 5.49], [5.471, 4.987, 5.541], [0.204, 5.222, 5.31], [9.85, 6.064, 7.629], [6.154, 7.54, 10.039], [6.867, 2.032, 9.611], [1.866, 9.548, 9.125], [6.724, 6.075, 7.602], [6.63, 6.182, 9.243], [1.34, 6.639, 8.979], [3.489, 3.697, 10.229], [0.438, 4.16, 11.344], [9.876, 7.841, 5.663], [8.093, 5.905, 5.501], [4.678, 9.522, 11.084], [2.8, 4.302, 5.429], [1.184, 4.244, 7.503], [8.049, 4.573, 11.148], [6.142, 1.026, 10.62], [0.786, 7.438, 13.617], [5.424, 0.57, 13.134], [7.326, 0.742, 14.963], [4.647, 3.971, 9.119], [5.504, 5.147, 9.774], [3.598, 0.368, 7.714], [8.024, 10.09, 8.458], [2.063, 7.995, 9.585], [7.15, 5.176, 12.361], [4.524, 2.376, 6.025], [1.084, 0.961, 5.793], [5.212, 10.276, 5.709], [9.383, 9.387, 5.905], [8.936, 9.74, 11.516], [0.5, 0.752, 15.956], [10.295, 0.096, 11.909], [1.238, 4.073, 5.891], [2.177, 0.593, 8.503], [4.113, 4.438, 7.682], [4.145, 7.276, 12.115], [6.049, 7.687, 5.694], [1.724, 7.968, 11.186], [2.629, 0.649, 5.313], [8.446, 9.634, 9.97], [6.811, 10.386, 13.703], [6.734, 9.429, 7.695], [9.28, 9.691, 7.51], [1.032, 0.646, 7.381], [7.667, 3.137, 10.49], [1.999, 1.769, 9.509], [0.134, 4.356, 9.776], [10.432, 10.447, 5.212], [4.257, 4.004, 6.125], [10.482, 5.524, 18.402], [9.468, 4.331, 11.958], [9.717, 7.972, 13.591], [3.657, 7.652, 9.501], [0.467, 5.274, 8.523], [4.976, 0.516, 11.597], [7.847, 10.492, 12.441], [9.202, 8.221, 12.068], [6.55, 6.152, 6.008], [5.479, 9.73, 23.976], [7.944, 8.31, 22.634], [2.929, 9.853, 24.089], [1.701, 3.276, 16.789], [9.225, 3.919, 19.649], [0.272, 1.136, 22.182], [0.69, 3.592, 18.698], [10.452, 9.881, 24.132], [9.78, 1.306, 23.78], [3.5, 6.429, 20.228], [0.223, 8.115, 22.138], [3.959, 5.632, 16.915], [9.548, 4.644, 23.647], [3.364, 3.144, 14.924], [9.375, 10.202, 17.973], [3.352, 8.099, 18.325], [9.558, 2.102, 14.002], [7.723, 7.793, 17.159], [3.04, 6.511, 24.017], [7.969, 4.458, 22.463], [5.749, 1.367, 19.737], [0.544, 2.97, 23.926], [8.413, 6.336, 24.107], [6.7, 9.915, 22.406], [2.411, 4.624, 18.975], [6.988, 10.306, 20.381], [5.242, 5.122, 21.936], [0.41, 8.995, 19.018], [5.508, 1.254, 22.171], [4.309, 8.198, 20.158], [4.184, 8.193, 23.528], [1.874, 2.966, 22.4], [7.518, 9.177, 18.585], [2.696, 8.22, 22.114], [1.585, 9.916, 22.483], [7.69, 6.013, 20.568], [4.236, 1.006, 23.78], [2.466, 1.051, 19.498], [8.846, 4.564, 15.269], [9.606, 7.985, 23.684], [0.353, 6.396, 23.988], [4.126, 10.27, 19.795], [2.774, 4.758, 22.173], [0.072, 5.152, 21.807], [5.761, 1.697, 24.788], [4.201, 4.508, 20.221], [1.473, 2.789, 20.408], [8.631, 2.916, 24.488], [6.91, 6.285, 22.59], [8.148, 2.509, 15.345], [8.019, 0.826, 23.059], [6.427, 3.161, 20.679], [4.303, 4.894, 23.682], [2.045, 6.517, 18.255], [0.584, 1.545, 18.511], [5.415, 8.234, 21.862], [5.913, 10.401, 17.982], [3.46, 2.97, 23.851], [1.46, 10.026, 20.453], [6.831, 2.483, 18.334], [5.57, 5.063, 18.93], [5.532, 6.722, 23.964], [2.714, 1.102, 22.259], [1.667, 6.42, 22.419], [6.037, 6.553, 17.446], [0.621, 7.854, 17.441], [5.992, 4.249, 24.468], [4.0, 2.46, 19.988], [2.53, 1.547, 15.82], [6.501, 8.844, 13.947], [9.626, 6.135, 20.177], [6.821, 2.763, 23.549], [1.045, 7.189, 19.961], [0.091, 0.577, 13.774], [4.756, 7.977, 14.588], [2.81, 4.776, 15.754], [1.459, 5.298, 11.883], [9.168, 2.265, 17.037], [5.071, 8.261, 16.626], [6.639, 3.598, 14.569], [9.507, 6.434, 16.593], [7.356, 4.04, 19.232], [8.821, 6.889, 14.36], [2.216, 6.79, 12.604], [4.031, 9.805, 17.428], [3.638, 1.333, 17.577], [2.053, 10.097, 18.024], [9.839, 9.394, 14.366], [1.322, 5.784, 16.252], [9.107, 8.13, 19.573], [7.397, 5.268, 14.265], [3.12, 6.094, 14.207], [7.683, 5.274, 17.659], [3.576, 10.106, 15.619], [1.863, 0.948, 13.874], [6.136, 6.251, 15.241], [3.63, 1.406, 11.523], [5.99, 7.831, 19.129]]}, "structure_after_r2SCAN": {"cell_angstrom": [10.5, 10.5, 30.0], "elements": "Si Si O O Si O Si O Si Si O O O O O O Si O O Si O O Si O O O O O Si O O O O Si O O Si Si O O Si O Si Si O O Si Si O O O O O O Si O O O O O O O Si O O Si O Si Si O O Si O O O O O O Hf O Hf O O O Hf O O O O O O O Hf O O Hf O O O Hf O Hf Hf Hf Hf O Hf O Hf Hf O Hf O O O O O Hf O O Hf Hf O O Hf Hf O O O O O O O O O Hf Hf O O O Hf O Hf Hf O Ta Dy Ta O O O O Dy Ta O Ta Ta O O O O O Ta O O O O O O O", "tags": "01010000111000011101111001001111111001100001110001010110001110011110111022211112211121111122122211112122122121122121211221212111121112221121111211111111111111111111111111", "positions_angstrom": [[4.026, 0.804, 6.181], [10.215, 0.679, 17.197], [7.85, 9.579, 5.335], [8.051, 5.687, 9.899], [6.425, 9.243, 6.093], [7.815, 1.216, 8.549], [9.622, 6.257, 6.01], [5.628, 2.714, 8.828], [4.715, 7.979, 10.651], [2.69, 2.422, 10.826], [1.344, 2.823, 11.662], [0.784, 2.546, 5.49], [5.471, 4.987, 5.541], [0.204, 5.222, 5.31], [9.85, 6.064, 7.629], [6.163, 7.55, 10.011], [6.875, 2.038, 9.609], [1.864, 9.544, 9.119], [6.724, 6.075, 7.602], [6.64, 6.189, 9.237], [1.34, 6.627, 8.984], [3.497, 3.696, 10.227], [0.45, 4.124, 11.302], [9.876, 7.841, 5.663], [8.093, 5.905, 5.501], [4.686, 9.548, 10.991], [2.8, 4.302, 5.429], [1.184, 4.244, 7.503], [8.081, 4.571, 11.09], [6.19, 1.07, 10.674], [0.809, 7.27, 13.58], [5.472, 0.429, 13.139], [7.434, 0.559, 14.917], [4.654, 3.975, 9.121], [5.519, 5.15, 9.768], [3.598, 0.368, 7.714], [8.024, 10.09, 8.458], [2.066, 7.991, 9.586], [7.13, 5.114, 12.278], [4.524, 2.376, 6.025], [1.084, 0.961, 5.793], [5.212, 10.276, 5.709], [9.383, 9.387, 5.905], [8.96, 9.587, 11.474], [0.601, 0.453, 15.842], [10.328, -0.079, 11.842], [1.238, 4.073, 5.891], [2.177, 0.593, 8.503], [4.113, 4.438, 7.682], [4.182, 7.268, 12.069], [6.049, 7.687, 5.694], [1.756, 7.95, 11.186], [2.629, 0.649, 5.313], [8.442, 9.564, 9.936], [6.859, 10.217, 13.674], [6.734, 9.429, 7.695], [9.28, 9.691, 7.51], [1.032, 0.646, 7.381], [7.736, 3.145, 10.412], [2.041, 1.76, 9.519], [0.111, 4.312, 9.74], [10.432, 10.447, 5.212], [4.257, 4.004, 6.125], [10.584, 5.171, 18.254], [9.488, 4.334, 11.939], [9.73, 7.786, 13.516], [3.661, 7.653, 9.463], [0.467, 5.274, 8.523], [5.012, 0.499, 11.608], [7.864, 10.319, 12.394], [9.224, 8.048, 11.985], [6.55, 6.152, 6.008], [5.573, 9.336, 23.846], [8.039, 7.917, 22.503], [3.023, 9.46, 23.959], [1.81, 2.942, 16.64], [9.322, 3.582, 19.528], [0.369, 0.754, 22.053], [0.758, 3.223, 18.564], [10.546, 9.487, 24.002], [9.874, 0.913, 23.649], [3.565, 6.059, 20.106], [0.313, 7.714, 22.004], [3.985, 5.304, 16.807], [9.642, 4.25, 23.516], [3.472, 2.833, 14.785], [9.452, 9.877, 17.827], [3.42, 7.749, 18.219], [9.686, 1.922, 13.947], [7.776, 7.448, 17.041], [3.134, 6.117, 23.887], [8.063, 4.065, 22.332], [5.862, 1.002, 19.631], [0.638, 2.576, 23.796], [8.507, 5.943, 23.977], [6.794, 9.521, 22.276], [2.471, 4.258, 18.845], [7.098, 9.933, 20.256], [5.337, 4.703, 21.797], [0.506, 8.645, 18.87], [5.602, 0.861, 22.04], [4.362, 7.837, 20.048], [4.278, 7.799, 23.398], [1.968, 2.572, 22.27], [7.6, 8.822, 18.469], [2.79, 7.826, 21.983], [1.679, 9.523, 22.353], [7.795, 5.655, 20.46], [4.33, 0.613, 23.65], [2.561, 0.691, 19.397], [8.925, 4.35, 15.176], [9.7, 7.592, 23.554], [0.447, 6.003, 23.858], [4.221, 9.909, 19.68], [2.868, 4.364, 22.042], [0.159, 4.79, 21.662], [5.855, 1.303, 24.658], [4.236, 4.147, 20.092], [1.57, 2.419, 20.279], [8.725, 2.523, 24.358], [7.004, 5.891, 22.46], [8.27, 2.322, 15.277], [8.113, 0.433, 22.928], [6.61, 2.723, 20.578], [4.397, 4.5, 23.552], [2.125, 6.152, 18.102], [0.697, 1.173, 18.399], [5.499, 7.852, 21.728], [5.992, 10.053, 17.874], [3.554, 2.577, 23.721], [1.558, 9.644, 20.325], [6.915, 2.14, 18.191], [5.652, 4.681, 18.836], [5.626, 6.329, 23.834], [2.808, 0.708, 22.129], [1.761, 6.027, 22.289], [6.113, 6.199, 17.369], [0.729, 7.512, 17.292], [6.086, 3.856, 24.338], [4.11, 2.098, 19.864], [2.656, 1.242, 15.703], [6.554, 8.676, 13.921], [9.725, 5.784, 20.041], [6.915, 2.37, 23.418], [1.129, 6.843, 19.804], [0.169, 0.362, 13.711], [4.817, 7.762, 14.518], [2.876, 4.464, 15.588], [1.504, 5.27, 11.734], [9.331, 2.009, 16.956], [5.155, 7.913, 16.564], [6.769, 3.348, 14.381], [9.572, 6.126, 16.505], [7.447, 3.67, 19.127], [8.853, 6.676, 14.265], [2.26, 6.706, 12.558], [4.122, 9.456, 17.325], [3.738, 0.988, 17.448], [2.157, 9.754, 17.898], [9.837, 9.207, 14.28], [1.366, 5.418, 16.083], [9.197, 7.771, 19.407], [7.457, 5.061, 14.168], [3.176, 5.858, 14.076], [7.775, 4.939, 17.566], [3.682, 9.73, 15.492], [1.957, 0.654, 13.757], [6.17, 5.962, 15.16], [3.687, 1.426, 11.553], [6.063, 7.478, 19.029]]}, "notes_on_the_results": {"known_limit": "Where our DFT code holds a lanthanide's 4f shell in the core, it uses pslibrary's PAW files with an added f projector. That projector was set by agreement with VASP, so a repeat in VASP isn't wholly independent. "}, "run_times": ["melt and quench of 2 cells with the learned potential PET-MAD, 64 runs (170 atoms): 2,599 to 6,915 s each on 4 vCPUs (AMD EPYC, Intel Xeon).", "r²SCAN relaxation in our DFT code, 128 runs (170 atoms): 125 to 1,267 s each on 16 vCPUs (AMD EPYC, Intel Xeon).", "HSE06 single point in our DFT code, 4 runs (170 atoms): 543 to 1,200 s each on 16 vCPUs (AMD EPYC, Intel Xeon)."]}